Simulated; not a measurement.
{"formula": "InSnSbSe", "space_group": "R3m", "property": "lattice thermal conductivity", "of": {"temperature_K": 600}, "method": {"name": "the phonons' Boltzmann equation by relaxation times, with three-phonon and isotope scattering but none by electrons, and wave-like tunnelling between branches, on forces from r²SCAN+rVV10", "program": "The DFT code and phono3py 4.13, with our own scripts for the force constants", "known_error": "In our tests near 300 K, some in PBEsol, crystals that were too anharmonic for this method or had imaginary modes came out at 0.3 to 4 times the measured value."}, "notes": ["The crystal is taken as perfectly ordered, and any mixing of its elements on one kind of site, as in a solid solution, would usually lower the conductivity, and greatly if their masses differ widely.", "The supercells' electrons are smeared by 0.2 eV, which weakens any anomaly that comes from the Fermi surface.", "Wavevectors q are in the reciprocal axes of the conventional cell.", "The values leave out spin–orbit coupling."], "caution": "Some of these results are doubtful; see the notes after them.", "values": {"conductivity_W_per_m_K": null}, "structure": {"cell": {"a": 4.888, "c": 18.296}, "sites": [["In", "3a", 0, 0, 0], ["Sn", "3a", 0, 0, 0.4709], ["Sb", "3a", 0, 0, 0.63], ["Se", "3a", 0, 0, 0.1468]], "relaxed_in": "r²SCAN+rVV10", "starting_structure": "a calculated one from the Alexandria database"}, "ground_state": {"method": "r²SCAN+rVV10", "program": "dft", "energy_above_hull_meV_per_atom": 110, "magnetic_order": "none"}, "notes_on_the_results": {"notes": ["The conductivity isn't settled, since the fitted force constants give imaginary phonons, among them one of 14i cm⁻¹ at q = (1/3, 1/3, 0) (in the Brillouin zone of R3m), moving the atoms mostly perpendicular to c, with 66% of its kinetic energy on Se and 25% on Sn, so the crystal may be unstable at 0 K in this method, though the error from the fit or the k-points can be as large in a soft mode.", "With the imaginary modes simply left out, phono3py gives 0.47 W/(m K) at 600 K, as a mean over directions, with principal values from 0.34 to 0.54. That is by relaxation times and tunnelling, and without four-phonon scattering. It may be far off, and counts as no value. In our test in DFT, five real crystals with modes of up to 110i cm⁻¹ came out at 0.3 to 1.9 times their measured conductivities.", "In r²SCAN+rVV10 the crystal has no gap, or one of under 0.1 eV. Heat that electrons carry, which is most of a good metal's, is left out, and so is their scattering of phonons. In our test, InAs, InSb and black phosphorus, whose calculated gaps are under 0.1 eV, came within 13% of their measured conductivities. Cu, TiC and θ-TaN came within 15% of the lattice's part in published calculations that have that scattering, but W was 4 times as high. Al was about 2 to 3.5 times as high as published even without it. TiN, HfN, TaC and NbC, which were checked for their high values, were 4 to 9 times as high as published lattice parts.", "A separate calculation of its harmonic spectrum, by frozen waves, found no imaginary mode at its own wavevectors.", "The remaining notes are on the crystal's structure and ground state.", "Spin–orbit coupling takes the ground state's density of states at the Fermi level from 0.06 to 0.03 per eV per atom."]}, "run_times": {"this_property": ["Drawing of randomly displaced supercells: 1 s on 4 vCPUs (AMD EPYC).", "r²SCAN+rVV10 single point, 154 runs: from 6 s (20 atoms, 3×3×3 k-mesh) to 92 s (32 atoms, 48 k-points) on 16 vCPUs, summing to 49 min.", "phono3py, harmonic phonons, after a fit of force constants to given forces (4 atoms, 3,375 q-points): 9 s on 16 vCPUs (AMD EPYC).", "phono3py, phonon Boltzmann transport by relaxation times with three-phonon scattering, after a fit of force constants to given forces (4 atoms, 3,375 q-points): 1.8 min on 16 vCPUs (AMD EPYC).", "Together these used 14 vCPU-hours."]}}